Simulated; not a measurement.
{"formula": "ScTiNiIr", "space_group": "F-43m", "property": "Bader charges", "method": {"name": "r²SCAN, with Bader's analysis of the density", "program": "our DFT code", "known_error": "In our tests on over 100 crystals, our DFT code's and VASP's mean charges of an element differed by 0.01 e in the median, and by about 0.3 e at most, in perchlorates, where our DFT code's match a calculation with all the electrons."}, "notes": ["A Bader charge is not an oxidation state: in a salt it's usually smaller, and in an alloy it also counts how the atoms share the space.", "Our own script averages the atoms' charges, and gives any maximum of the density on a bond between two like atoms of a non-metal or metalloid to those atoms.", "Electrons between the atoms, as in an electride, count as an atom's unless the density has a maximum there.", "The values leave out spin–orbit coupling."], "caution": "The crystal's structure or ground state is in some doubt; see the notes after the results.", "values": {"mean_charges_e": {"Sc": 1.57, "Ti": 1.45, "Ni": -0.79, "Ir": -2.23}, "mean_basin_volumes_Å3": {"Sc": 9.5, "Ti": 10.0, "Ni": 15.9, "Ir": 25.4}}, "structure": {"cell": {"a": 6.241}, "sites": [["Sc", "4a", 0, 0, 0], ["Ti", "4b", 0.5, 0.5, 0.5], ["Ni", "4c", 0.25, 0.25, 0.25], ["Ir", "4d", 0.75, 0.75, 0.75]], "relaxed_in": "r²SCAN", "starting_structure": "a calculated one from the Alexandria database"}, "ground_state": {"method": "r²SCAN", "program": "our DFT code", "energy_above_hull_meV_per_atom": 51, "magnetic_order": "antiferromagnetic"}, "notes_on_the_results": {"notes": ["The remaining notes are on the crystal's structure and ground state.", "Only some starts reach its moments, and DFT often gives such a metal moments that the real one lacks, so this one's may not be real."]}, "run_times": {"this_property": ["Our DFT code, r²SCAN single point with Bader charges (8 atoms, 2,048 k-points, spin-polarised): 2.3 min on 16 vCPUs (AMD EPYC)."]}}